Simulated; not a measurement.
{"series": "A metal's adatom takes a ligand from the terrace and desorbs (the metal and its face: Mo on Mo(110); the element that it takes: F; its other ligands, which are O atoms: 0; the atoms of that element on the cell's terrace: 1)", "what_changes": "the atoms of that element that it already has", "about": "These values are gathered from the members' own records, and the series may have further members that aren't given here. A pair of members is compared in the methods that have both. The methods disagree on it if two put it in opposite orders, each by more than any stated margin, and it's otherwise too close to tell if one is within that margin. Signs are counted likewise. A percentage is null where the mean size is within the margin. Agreement between methods doesn't show that they're right.", "quantities": [{"quantity": "the barrier to the ligand's uptake, from the lowest earlier minimum, in eV", "methods_and_checks": ["Plane-wave PAW DFT on slabs in the DFT code, with no zero-point terms. A learned potential proposed the structures, r²SCAN+rVV10 converged them, and any other method is a single point on those. This sort of step hasn't been checked against measurements. In a related check of 14 measured bonds of H, O, Cl and I atoms to metals, r²SCAN+rVV10 overbound by a mean 12% (28% in the four with a halogen), where RPBE erred by 5%. RPBE has no dispersion term, so can put a state that dispersion binds, as it does a large adsorbed molecule, far too high. The methods' agreement is therefore also counted without it. Each member's path starts from just one arrangement. So a difference of several tenths of an eV, or as much as a barrier itself, may only reflect the side from which the ligand comes, or a missed path."]}, {"quantity": "the reaction energy of the ligand's uptake, to the lowest adsorbed product found, in eV"}, {"quantity": "the desorption energy of the lowest adsorbed product found, in eV"}, {"quantity": "the reaction energy, to the product in the gas, in eV", "methods_and_checks": ["Plane-wave PAW DFT on slabs in the DFT code, with no zero-point terms. A learned potential proposed the structures, r²SCAN+rVV10 converged them, and any other method is a single point on those. This sort of step hasn't been checked against measurements. In a related check of 14 measured bonds of H, O, Cl and I atoms to metals, r²SCAN+rVV10 overbound by a mean 12% (28% in the four with a halogen), where RPBE erred by 5%. RPBE has no dispersion term, so can put a state that dispersion binds, as it does a large adsorbed molecule, far too high. The methods' agreement is therefore also counted without it."], "agreement": {"margin": 0.03, "all methods but RPBE": {"on_each_pair's_order": {"agree": 7, "disagree": 7, "too_close_to_tell": 1}}, "all methods": {"on_each_pair's_order": {"agree": 7, "disagree": 7, "too_close_to_tell": 1}}, "rev-vdW-DF2 against r²SCAN+rVV10": {"on_each_pair's_order": {"agree": 7, "disagree": 7, "too_close_to_tell": 1}, "mean_difference": -0.15, "mean_absolute_difference_as_percent_of_the_mean_size": 7.9}, "RPBE against r²SCAN+rVV10": {"on_each_pair's_order": {"agree": 7, "disagree": 6, "too_close_to_tell": 2}, "mean_difference": -1.52, "mean_absolute_difference_as_percent_of_the_mean_size": 30.2}}}]}